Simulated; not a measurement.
{"formula": "NaNbF5", "space_group": "C2/c", "property": "band gap", "method": {"name": "HSE06, without phonons or spin–orbit coupling", "program": "dft", "known_error": "In our one test on a magnet of a 4d or 5d metal HSE06's gap was about 2 eV wider than the measured one, and in 44 magnetic insulators of 3d metals it missed by 0.7 eV on average."}, "notes": ["An atomic sphere holds only a third to three quarters of a 4d or 5d ion's spin.", "Coordinates of k are in the reciprocal axes of the conventional cell.", "The remaining notes are on the crystal's structure and ground state.", "r²SCAN can choose the wrong magnetic order, or give one to a crystal that really has none."], "caution": "The crystal's structure or ground state is in some doubt; see the notes after the results.", "structure": {"cell": {"a": 9.09, "b": 6.68, "c": 7.917, "beta": 114.48}, "sites": [["Na", "4e", 0, 0.4741, 0.25], ["Nb", "4a", 0, 0, 0], ["F", "4e", 0, 0.0877, 0.25], ["F", "8f", 0.0212, 0.2914, 0.9696], ["F", "8f", 0.2286, 0.0396, 0.6236]], "relaxed_in": "r²SCAN", "starting_structure": "a calculated one from the Alexandria database"}, "values": {"band_gap_eV": 2.17, "gap_type": "direct", "valence_top_at": "zone-boundary point k = (1, 0, 0)", "conduction_bottom_at": "zone-boundary point k = (1, 0, 0)", "least_direct_gap_eV": 2.17, "sizes_of_the_largest_moments_within_atomic_spheres_μB": {"Nb": 0.46}}, "ground_state": {"method": "r²SCAN", "program": "dft", "energy_above_hull_meV_per_atom": 54, "band_gap_eV": 0.71, "magnetic_order": "ferromagnetic", "kind_of_order_is_decided_in_this_method": false}, "notes_on_the_results": {"notes": ["Both edges belong to the majority spin.", "The remaining notes are on the crystal's structure and ground state.", "The crystal's relaxation moved far from the starting structure.", "The magnetic order is undecided, since the lowest states are too close to rank with confidence."]}, "run_times": {"this_property": ["HSE06 single point with band energies (14 atoms, 45 k-points, bands at 6 k-points, spin-polarised): 50 s on 16 vCPUs (Intel Xeon)."]}}